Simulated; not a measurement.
{"formula": "Ta4FeP", "space_group": "P4/mcc", "property": "relaxed structure and formation energy", "method": {"name": "r²SCAN", "program": "our DFT code", "known_error": "On magnetic metals in our tests, it missed measured formation enthalpies by 0.08 eV per atom and volumes by 2% on average. Its competing phases and elements may have used one too. Put on one zero, their energies agreed within 0.13 meV per atom in nine of ten, but about one magnetic run in fifty ended in another state."}, "notes": ["A learned potential took the relaxation's first steps, and DFT finished it. No distortion of lower symmetry was looked for, except any that an order of spins or orbitals brings, so the crystal may be unstable against one.", "The values with spin–orbit coupling rest on a further run, with no atom moved and the spins started along c. All the others leave it out. In our tests on six compounds, our DFT code and VASP differed by 0.01 eV per atom on average in the coupling's effect on the formation energy.", "The hull is built from a list of measured and predicted phases of these elements, in the same method. Most of those were relaxed by a learned potential and then loosely by DFT, which in a few left the potential's cell as it was.", "In our tests the cohesive energies of 22 transition metals missed by 0.4 eV per atom on average, and a compound carries its elements' errors in proportion.", "The states at the Fermi level are averaged over about 0.1 eV.", "A real form can lie above another if it is made at high pressure or temperature. DFT can also misrank two forms, as r²SCAN puts rutile above anatase, and hcp Co above bcc.", "r²SCAN puts the magnetic metals Cr, Fe and Co too low in energy beside many of their compounds, so one that has been made can seem unstable, most of all where that element is among its competing phases. In our tests, the formation energies of CoSb, Co₂P, Zr₂Co, HfCo₂, FeGe, FeSi and Cr₃Si lay about 0.1 to 0.2 eV per atom above measured ones, but those of Pt's alloys with Cr or Fe (CrPt₃, FePt, FePt₃ and Fe₃Pt) lay about as far below.", "r²SCAN can give a metal moments that are too large, or that the real one lacks, and can choose the wrong order."], "caution": "Some of these results are doubtful; see the notes after them.", "structure": {"cell": {"a": 6.153, "c": 4.949}, "sites": [["Ta", "8m", 0.159, 0.3335, 0], ["Fe", "2a", 0, 0, 0.25], ["P", "2c", 0.5, 0.5, 0.25]], "relaxed_in": "r²SCAN", "before_relaxation": {"source": "a calculated one from the Materials Project", "space_group": "P4/mcc", "cell": {"a": 6.108, "c": 5.096}, "sites": [["Ta", "8m", 0.1575, 0.3304, 0], ["Fe", "2a", 0, 0, 0.25], ["P", "2c", 0.5, 0.5, 0.25]]}}, "values": {"formation_energy_eV_per_atom": -0.377, "energy_above_hull_meV_per_atom": 148, "cohesive_energy_eV_per_atom": 7.02, "band_gap_eV": 0.0, "states_at_fermi_level_per_eV_per_atom": 0.46, "unenhanced_sommerfeld_coefficient_mJ_per_K2_per_mol_of_atoms": 1.08, "density_g_per_cm3": 14.37, "volume_Å3_per_atom": 15.61, "magnetic_order": "antiferromagnetic", "kind_of_order_is_decided_in_this_method": false, "net_moment_μB_per_formula_unit": 0.0, "formation_energy_with_spin_orbit_eV_per_atom": -0.388, "band_gap_with_spin_orbit_eV": 0.0, "states_at_fermi_level_with_spin_orbit_per_eV_per_atom": 0.48, "dimensions_of_bonding": 3, "is_polar": false, "nearest_neighbours_Å": {"Fe–Fe": 2.47, "P–P": 2.47, "Ta–Fe": 2.59}, "neighbours": {"Ta": "2 Fe at 2.59 Å, 2 P at 2.64 Å and 11 Ta at 2.83 to 3.30 Å", "Fe": "2 Fe at 2.47 Å and 8 Ta at 2.59 Å", "P": "2 P at 2.47 Å and 8 Ta at 2.64 Å"}, "lowest_mixture_of_other_formulas": [{"formula": "Ta3P", "space_group": "P4_2/nbc", "share_of_atoms": 0.667, "formation_energy_eV_per_atom": -0.669, "structure_is_from": "the Materials Project"}, {"formula": "Ta7Fe6", "space_group": "R-3m", "share_of_atoms": 0.167, "formation_energy_eV_per_atom": -0.089, "structure_is_from": "the Materials Project"}, {"formula": "Ta6Fe7", "space_group": "R-3m", "share_of_atoms": 0.167, "formation_energy_eV_per_atom": -0.094, "structure_is_from": "the Materials Project"}], "energy_above_that_mixture_meV_per_atom": 99}, "measured": ["Measured: density 14.45 g/cm³ (Nb4CoSi type, X-ray density, X-ray diffraction)."], "notes_on_the_results": {"notes": ["The formation energy is relative to bcc Ta, ferromagnetic bcc Fe and black P (measured enthalpies start from red P or else from white P, which lies higher).", "The crystal lies 148 meV per atom above another structure of this formula, one from our own calculations in space group P4/nbm. That structure has a formation energy of −0.525 eV per atom and 15.6 Å³ per atom, and is listed with 12 atoms in its primitive cell. On its own mesh of k-points, that structure's gap is zero in r²SCAN (a full calculation may find another magnetic order).", "The relaxed crystal is itself among the listed phases, one from the Materials Project, and the Materials Project or the COD lists a sample in its space group.", "The magnetic order is undecided, since the lowest states are too close to rank with confidence."]}, "run_times": {"relaxation_and_ground_state": ["Our DFT code, r²SCAN single point, 12 runs (12 atoms): from 12 s (250 k-points, light settings) to 39 s (250 k-points, spin-polarised, light settings) on 4 vCPUs (AMD EPYC), summing to 4.5 min.", "Our DFT code, r²SCAN single point, 14 runs (spin-polarised): from 13 s (24 atoms, 108 k-points, light settings) to 31 s (24 atoms, 128 k-points, light settings) on 16 vCPUs (AMD EPYC), summing to 4.4 min.", "Our DFT code, r²SCAN relaxation, 7 runs: from 9 s (12 atoms, 180 k-points, 5 steps) to 22 s (24 atoms, 250 k-points, spin-polarised, 3 steps) on 16 vCPUs (AMD EPYC), summing to 1.9 min.", "Our DFT code, r²SCAN single point (12 atoms, 250 k-points, spin-polarised, light settings): 68 s on 4 vCPUs (AMD EPYC).", "Our DFT code, r²SCAN single point (24 atoms, 128 k-points, spin-polarised, light settings): 22 s on 16 vCPUs (AMD EPYC).", "Our DFT code, r²SCAN relaxation, 4 runs (spin-polarised, 6 steps): from 2.1 min (12 atoms, 200 k-points) to 2.9 min (24 atoms, 108 k-points) on 16 vCPUs (AMD EPYC), summing to 9.7 min.", "Our DFT code, r²SCAN single point with band energies (24 atoms, 250 k-points, bands at 74 k-points, spin-polarised): 44 s on 16 vCPUs (AMD EPYC).", "Our DFT code, r²SCAN single point with density of states (24 atoms, 54 k-points, 432-point k-mesh for the density of states, spin-polarised): 25 s on 16 vCPUs (AMD EPYC).", "Our DFT code, r²SCAN+SOC single point with density of states (24 atoms, 54 k-points, 432-point k-mesh for the density of states): 9.0 min on 16 vCPUs (AMD EPYC).", "Together these used 7.4 vCPU-hours."]}}